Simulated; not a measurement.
{"series": "Added O atoms in amorphous In–Ga–Zn oxide (In:Ga:Zn = 3:1:2)", "what_changes": "the site", "about": "These values are gathered from the members' own records, and the series may have further members that aren't given here. A pair of members is compared in the methods that have both. The methods disagree on it if two put it in opposite orders, each by more than any stated margin, and it's otherwise too close to tell if one is within that margin. Signs are counted likewise. A percentage is null where the mean size is within the margin. Agreement between methods doesn't show that they're right.", "quantities": [{"quantity": "the barrier of the lowest hop found at charge −2 (the spare oxide ion moves on), in eV"}, {"quantity": "the barrier of the lowest hop found at charge 0 (the O–O bond passes to another pair of O), in eV"}, {"quantity": "the level (0/−2) from the conduction edge, in eV", "methods_and_checks": ["Plane-wave PAW DFT in our DFT code, in periodic amorphous cells of about 72 metal atoms that a learned potential quenched and r²SCAN relaxed. r²SCAN found the structures, and the hybrids are single points there. DD-PBE0 has 1/ε∞ of exact exchange, and HISS is a double range-separated hybrid. Each site is an O that was chosen at random, apart from its cell's others. \"HSE06, relaxed\" is no single point, but has each structure converged again in HSE06. At each charge DFT relaxed starting structures about the site. Where a first round of those gave a form of the wanted sort, with an even number of electrons, a learned potential proposed more. The lowest form of that sort was taken, which needn't be the lowest in the cell. Where hops were searched, it then settled, step by step, into any lower minimum that it reaches with its charge kept, either over less than 0.2 eV or, if that minimum is no hop away, by a way no higher than its lowest hop. The film wasn't annealed about it. At −2 the added O is an oxide ion like the rest, and is taken to be the one that is left over when all O are matched to the perfect film's sites by the least movement. At 0 two O are bonded, as a peroxide. The first starts lay within about 3.5 Å of the chosen O, and were followed wherever they relaxed to. The charge −1, which has one hole within 4.2 Å of the added O, was searched from their forms. A single hole counts as trapped if two atoms have at least 0.45 of its spin in r²SCAN, by Hirshfeld's moments. r²SCAN tends to spread a hole, and to distort the film too little about it. It may find none where a hybrid would, and the hybrids' single points may bind one too weakly. That, or a missed form, would make the correlation energy U too low. So a hole was also relaxed in HSE06 directly, with the metals pushed back from one O near the defect, and the spin set there. It began from r²SCAN's lowest minimum, or from the form with no hole, and r²SCAN's starts may include its result. In \"HSE06, relaxed\", levels and comparisons between sites take the lower of the two forms, unless that hole went over 4.2 Å away. Where it's over 0.1 eV the lower, those comparisons leave out the other methods' values that involve this charge, as a film's means always do. They leave out those values in every method where HSE06's hole didn't stay at the defect, and r²SCAN's lies over 0.2 eV above one that spread or went elsewhere. A formation energy has the Fermi level at the same method's conduction edge, counts O from ½O₂ at rest, and has Kumagai and Oba's correction for a charge's images. A level (q/q′) is the Fermi level at which those charges' lowest forms tie. Unless they say otherwise, levels are counted from the same method's conduction edge in the perfect cell, with its atoms at rest, so a positive one is in the band. The valence edge is that cell's highest filled level, and a level under it means that the holes would rather be in the band. Two charges' forms may lie at different places, and what is calculated from both then includes the energy of that move. A site that has no such form, as one that traps nothing, has no value. At 30 sites of ten such defects in three compositions, r²SCAN's search was repeated with up to twice the starts and other random shakes. Of their 55 forms, 51 kept their energy within 0.05 eV. The other four differed by 0.3 to 0.5 eV (20 to 35% of r²SCAN's mean gap), two each way, so a search can miss a lower form. In cells four times as large, relaxed again in r²SCAN at the lower cutoff and with no new search, 55 formation energies moved by 0.13 eV, and 39 levels by 0.12 (root mean squares; both about 9% of that gap). Those of charged added O, of two holes and of two trapped electrons moved by up to 0.5. At the same structures, 16 r²SCAN levels differed in VASP by 0.04 eV, and 47 formation energies by 0.08 (root mean squares; 3 and 6% of that gap). From each method's conduction edge, 27 two-electron levels of added O, and of N, F or Cl in an O's place, lay on average 0.60 eV higher in r²SCAN than in the RPA with G₀W₀'s edge, and 0.42 higher in HSE06 (20 and 14% of G₀W₀'s gap). DD-PBE0's and HISS's differed from the RPA's by 2 and 4% of it (root mean squares). No energy or level of this defect in an amorphous film was compared with a measurement, so those and their trends with composition are unchecked. We found no sound measured energy of a peroxide of In, Ga or Zn. In crystals, the enthalpies of making Li₂O₂, SrO₂ and BaO₂ from their metals' oxides and O₂ were compared with measured ones, at 298 K and with r²SCAN's harmonic modes. HSE06's were too high by 0.29 eV for each added O (a root mean square; 49% of their size), which misses our bar of 0.2 eV, DD-PBE0's by 49%, HISS's by 41% and r²SCAN's by 27%. HSE06's changes between metals were off by 17% of the measured changes, within our bar of 50%. HSE06's gap of amorphous InGaZnO₄ is 21% under measured ones, and DD-PBE0's and HISS's are 8 to 9% over."], "members": [{"member": "cell 1, site 120", "note": "Its charges' forms lie 6.6 Å apart. A form of it settled lower while its hops were searched. One of its forms is shallow in r²SCAN."}, {"member": "cell 1, site 154", "note": "Its charges' forms lie 2.5 Å apart.", "r²SCAN": -0.45}, {"member": "cell 2, site 145", "note": "Its charges' forms lie 2.8 Å apart. A form of it settled lower while its hops were searched.", "r²SCAN": -0.55}, {"member": "cell 2, site 148", "note": "Its charges' forms lie 5.7 Å apart."}, {"member": "cell 3, site 135", "note": "Its defect led to a lower form of the cell. Its charges' forms lie 6.7 Å apart. A form of it settled lower while its hops were searched.", "r²SCAN": -0.89}, {"member": "cell 3, site 82", "note": "Its charges' forms lie 6.8 Å apart. A form of it settled lower while its hops were searched.", "r²SCAN": -0.64}, {"member": "cell 4, site 139", "note": "Its charges' forms lie 5.8 Å apart.", "r²SCAN": -0.45}, {"member": "cell 4, site 73", "r²SCAN": -0.58}, {"member": "cell 5, site 82", "note": "A form of it settled lower while its hops were searched.", "r²SCAN": -0.46}, {"member": "cell 5, site 86", "r²SCAN": -0.59}, {"member": "cell 6, site 148", "note": "Its charges' forms lie 3.4 Å apart.", "r²SCAN": -0.66}, {"member": "cell 6, site 90", "note": "Its charges' forms lie 3.2 Å apart.", "r²SCAN": -0.6}, {"member": "cell 7, site 103", "note": "Its charges' forms lie 2.8 Å apart.", "r²SCAN": -0.68}, {"member": "cell 7, site 147", "note": "Its charges' forms lie 7.3 Å apart."}]}, {"quantity": "the level (0/−1) from the conduction edge, in eV", "methods_and_checks": ["Plane-wave PAW DFT in our DFT code, in periodic amorphous cells of about 72 metal atoms that a learned potential quenched and r²SCAN relaxed. r²SCAN found the structures, and the hybrids are single points there. DD-PBE0 has 1/ε∞ of exact exchange, and HISS is a double range-separated hybrid. Each site is an O that was chosen at random, apart from its cell's others. \"HSE06, relaxed\" is no single point, but has each structure converged again in HSE06. At each charge DFT relaxed starting structures about the site. Where a first round of those gave a form of the wanted sort, with an even number of electrons, a learned potential proposed more. The lowest form of that sort was taken, which needn't be the lowest in the cell. Where hops were searched, it then settled, step by step, into any lower minimum that it reaches with its charge kept, either over less than 0.2 eV or, if that minimum is no hop away, by a way no higher than its lowest hop. The film wasn't annealed about it. At −2 the added O is an oxide ion like the rest, and is taken to be the one that is left over when all O are matched to the perfect film's sites by the least movement. At 0 two O are bonded, as a peroxide. The first starts lay within about 3.5 Å of the chosen O, and were followed wherever they relaxed to. The charge −1, which has one hole within 4.2 Å of the added O, was searched from their forms. A single hole counts as trapped if two atoms have at least 0.45 of its spin in r²SCAN, by Hirshfeld's moments. r²SCAN tends to spread a hole, and to distort the film too little about it. It may find none where a hybrid would, and the hybrids' single points may bind one too weakly. That, or a missed form, would make the correlation energy U too low. So a hole was also relaxed in HSE06 directly, with the metals pushed back from one O near the defect, and the spin set there. It began from r²SCAN's lowest minimum, or from the form with no hole, and r²SCAN's starts may include its result. In \"HSE06, relaxed\", levels and comparisons between sites take the lower of the two forms, unless that hole went over 4.2 Å away. Where it's over 0.1 eV the lower, those comparisons leave out the other methods' values that involve this charge, as a film's means always do. They leave out those values in every method where HSE06's hole didn't stay at the defect, and r²SCAN's lies over 0.2 eV above one that spread or went elsewhere. A formation energy has the Fermi level at the same method's conduction edge, counts O from ½O₂ at rest, and has Kumagai and Oba's correction for a charge's images. A level (q/q′) is the Fermi level at which those charges' lowest forms tie. Unless they say otherwise, levels are counted from the same method's conduction edge in the perfect cell, with its atoms at rest, so a positive one is in the band. The valence edge is that cell's highest filled level, and a level under it means that the holes would rather be in the band. Two charges' forms may lie at different places, and what is calculated from both then includes the energy of that move. A site that has no such form, as one that traps nothing, has no value. At 30 sites of ten such defects in three compositions, r²SCAN's search was repeated with up to twice the starts and other random shakes. Of their 55 forms, 51 kept their energy within 0.05 eV. The other four differed by 0.3 to 0.5 eV (20 to 35% of r²SCAN's mean gap), two each way, so a search can miss a lower form. In cells four times as large, relaxed again in r²SCAN at the lower cutoff and with no new search, 55 formation energies moved by 0.13 eV, and 39 levels by 0.12 (root mean squares; both about 9% of that gap). Those of charged added O, of two holes and of two trapped electrons moved by up to 0.5. At the same structures, 16 r²SCAN levels differed in VASP by 0.04 eV, and 47 formation energies by 0.08 (root mean squares; 3 and 6% of that gap). From each method's conduction edge, 27 two-electron levels of added O, and of N, F or Cl in an O's place, lay on average 0.60 eV higher in r²SCAN than in the RPA with G₀W₀'s edge, and 0.42 higher in HSE06 (20 and 14% of G₀W₀'s gap). DD-PBE0's and HISS's differed from the RPA's by 2 and 4% of it (root mean squares). No energy or level of this defect in an amorphous film was compared with a measurement, so those and their trends with composition are unchecked. We found no sound measured energy of a peroxide of In, Ga or Zn. In crystals, the enthalpies of making Li₂O₂, SrO₂ and BaO₂ from their metals' oxides and O₂ were compared with measured ones, at 298 K and with r²SCAN's harmonic modes. HSE06's were too high by 0.29 eV for each added O (a root mean square; 49% of their size), which misses our bar of 0.2 eV, DD-PBE0's by 49%, HISS's by 41% and r²SCAN's by 27%. HSE06's changes between metals were off by 17% of the measured changes, within our bar of 50%. HSE06's gap of amorphous InGaZnO₄ is 21% under measured ones, and DD-PBE0's and HISS's are 8 to 9% over."], "members": [{"member": "cell 1, site 120", "note": "Its charges' forms lie 6.6 Å apart.", "r²SCAN": -0.67}, {"member": "cell 1, site 154", "note": "Its charges' forms lie 2.5 Å apart.", "r²SCAN": -0.15}, {"member": "cell 2, site 145", "note": "Its charges' forms lie 2.5 Å apart."}, {"member": "cell 2, site 148", "note": "Its charges' forms lie 6.6 Å apart."}, {"member": "cell 3, site 135", "note": "Its defect led to a lower form of the cell. Its charges' forms lie 7.0 Å apart.", "r²SCAN": -0.52}, {"member": "cell 3, site 82", "note": "Its charges' forms lie 6.9 Å apart. A form of it settled lower while its hops were searched.", "r²SCAN": -0.62}, {"member": "cell 4, site 139", "note": "Its charges' forms lie 5.6 Å apart.", "r²SCAN": -0.11}, {"member": "cell 4, site 73", "r²SCAN": 0.16}, {"member": "cell 5, site 82", "r²SCAN": -0.23}, {"member": "cell 5, site 86", "note": "Its charges' forms lie 2.1 Å apart.", "r²SCAN": -0.34}, {"member": "cell 6, site 148", "note": "Its charges' forms lie 3.6 Å apart.", "r²SCAN": -0.79}, {"member": "cell 6, site 90", "note": "Its charges' forms lie 2.9 Å apart."}, {"member": "cell 7, site 103", "note": "Its charges' forms lie 3.0 Å apart.", "r²SCAN": -0.87}, {"member": "cell 7, site 147", "note": "Its charges' forms lie 7.3 Å apart.", "r²SCAN": -0.76}]}, {"quantity": "the level (−1/−2) from the conduction edge, in eV", "methods_and_checks": ["Plane-wave PAW DFT in our DFT code, in periodic amorphous cells of about 72 metal atoms that a learned potential quenched and r²SCAN relaxed. r²SCAN found the structures, and the hybrids are single points there. DD-PBE0 has 1/ε∞ of exact exchange, and HISS is a double range-separated hybrid. Each site is an O that was chosen at random, apart from its cell's others. \"HSE06, relaxed\" is no single point, but has each structure converged again in HSE06. At each charge DFT relaxed starting structures about the site. Where a first round of those gave a form of the wanted sort, with an even number of electrons, a learned potential proposed more. The lowest form of that sort was taken, which needn't be the lowest in the cell. Where hops were searched, it then settled, step by step, into any lower minimum that it reaches with its charge kept, either over less than 0.2 eV or, if that minimum is no hop away, by a way no higher than its lowest hop. The film wasn't annealed about it. At −2 the added O is an oxide ion like the rest, and is taken to be the one that is left over when all O are matched to the perfect film's sites by the least movement. At 0 two O are bonded, as a peroxide. The first starts lay within about 3.5 Å of the chosen O, and were followed wherever they relaxed to. The charge −1, which has one hole within 4.2 Å of the added O, was searched from their forms. A single hole counts as trapped if two atoms have at least 0.45 of its spin in r²SCAN, by Hirshfeld's moments. r²SCAN tends to spread a hole, and to distort the film too little about it. It may find none where a hybrid would, and the hybrids' single points may bind one too weakly. That, or a missed form, would make the correlation energy U too low. So a hole was also relaxed in HSE06 directly, with the metals pushed back from one O near the defect, and the spin set there. It began from r²SCAN's lowest minimum, or from the form with no hole, and r²SCAN's starts may include its result. In \"HSE06, relaxed\", levels and comparisons between sites take the lower of the two forms, unless that hole went over 4.2 Å away. Where it's over 0.1 eV the lower, those comparisons leave out the other methods' values that involve this charge, as a film's means always do. They leave out those values in every method where HSE06's hole didn't stay at the defect, and r²SCAN's lies over 0.2 eV above one that spread or went elsewhere. A formation energy has the Fermi level at the same method's conduction edge, counts O from ½O₂ at rest, and has Kumagai and Oba's correction for a charge's images. A level (q/q′) is the Fermi level at which those charges' lowest forms tie. Unless they say otherwise, levels are counted from the same method's conduction edge in the perfect cell, with its atoms at rest, so a positive one is in the band. The valence edge is that cell's highest filled level, and a level under it means that the holes would rather be in the band. Two charges' forms may lie at different places, and what is calculated from both then includes the energy of that move. A site that has no such form, as one that traps nothing, has no value. At 30 sites of ten such defects in three compositions, r²SCAN's search was repeated with up to twice the starts and other random shakes. Of their 55 forms, 51 kept their energy within 0.05 eV. The other four differed by 0.3 to 0.5 eV (20 to 35% of r²SCAN's mean gap), two each way, so a search can miss a lower form. In cells four times as large, relaxed again in r²SCAN at the lower cutoff and with no new search, 55 formation energies moved by 0.13 eV, and 39 levels by 0.12 (root mean squares; both about 9% of that gap). Those of charged added O, of two holes and of two trapped electrons moved by up to 0.5. At the same structures, 16 r²SCAN levels differed in VASP by 0.04 eV, and 47 formation energies by 0.08 (root mean squares; 3 and 6% of that gap). From each method's conduction edge, 27 two-electron levels of added O, and of N, F or Cl in an O's place, lay on average 0.60 eV higher in r²SCAN than in the RPA with G₀W₀'s edge, and 0.42 higher in HSE06 (20 and 14% of G₀W₀'s gap). DD-PBE0's and HISS's differed from the RPA's by 2 and 4% of it (root mean squares). No energy or level of this defect in an amorphous film was compared with a measurement, so those and their trends with composition are unchecked. We found no sound measured energy of a peroxide of In, Ga or Zn. In crystals, the enthalpies of making Li₂O₂, SrO₂ and BaO₂ from their metals' oxides and O₂ were compared with measured ones, at 298 K and with r²SCAN's harmonic modes. HSE06's were too high by 0.29 eV for each added O (a root mean square; 49% of their size), which misses our bar of 0.2 eV, DD-PBE0's by 49%, HISS's by 41% and r²SCAN's by 27%. HSE06's changes between metals were off by 17% of the measured changes, within our bar of 50%. HSE06's gap of amorphous InGaZnO₄ is 21% under measured ones, and DD-PBE0's and HISS's are 8 to 9% over."], "members": [{"member": "cell 1, site 120", "note": "A form of it settled lower while its hops were searched. One of its forms is shallow in r²SCAN.", "r²SCAN": -0.36}, {"member": "cell 1, site 154"}, {"member": "cell 2, site 145", "note": "A form of it settled lower while its hops were searched."}, {"member": "cell 2, site 148", "note": "Its charges' forms lie 3.5 Å apart."}, {"member": "cell 3, site 135", "note": "Its defect led to a lower form of the cell. A form of it settled lower while its hops were searched.", "r²SCAN": -1.26}, {"member": "cell 3, site 82", "r²SCAN": -0.66}, {"member": "cell 4, site 139", "r²SCAN": -0.8}, {"member": "cell 4, site 73", "r²SCAN": -1.32}, {"member": "cell 5, site 82", "note": "A form of it settled lower while its hops were searched.", "r²SCAN": -0.68}, {"member": "cell 5, site 86", "r²SCAN": -0.84}, {"member": "cell 6, site 148", "r²SCAN": -0.54}, {"member": "cell 6, site 90"}, {"member": "cell 7, site 103", "r²SCAN": -0.5}, {"member": "cell 7, site 147", "r²SCAN": -0.72}]}, {"quantity": "the level (0/−2) over the valence edge, in eV", "methods_and_checks": ["Plane-wave PAW DFT in our DFT code, in periodic amorphous cells of about 72 metal atoms that a learned potential quenched and r²SCAN relaxed. r²SCAN found the structures, and the hybrids are single points there. DD-PBE0 has 1/ε∞ of exact exchange, and HISS is a double range-separated hybrid. Each site is an O that was chosen at random, apart from its cell's others. \"HSE06, relaxed\" is no single point, but has each structure converged again in HSE06. At each charge DFT relaxed starting structures about the site. Where a first round of those gave a form of the wanted sort, with an even number of electrons, a learned potential proposed more. The lowest form of that sort was taken, which needn't be the lowest in the cell. Where hops were searched, it then settled, step by step, into any lower minimum that it reaches with its charge kept, either over less than 0.2 eV or, if that minimum is no hop away, by a way no higher than its lowest hop. The film wasn't annealed about it. At −2 the added O is an oxide ion like the rest, and is taken to be the one that is left over when all O are matched to the perfect film's sites by the least movement. At 0 two O are bonded, as a peroxide. The first starts lay within about 3.5 Å of the chosen O, and were followed wherever they relaxed to. The charge −1, which has one hole within 4.2 Å of the added O, was searched from their forms. A single hole counts as trapped if two atoms have at least 0.45 of its spin in r²SCAN, by Hirshfeld's moments. r²SCAN tends to spread a hole, and to distort the film too little about it. It may find none where a hybrid would, and the hybrids' single points may bind one too weakly. That, or a missed form, would make the correlation energy U too low. So a hole was also relaxed in HSE06 directly, with the metals pushed back from one O near the defect, and the spin set there. It began from r²SCAN's lowest minimum, or from the form with no hole, and r²SCAN's starts may include its result. In \"HSE06, relaxed\", levels and comparisons between sites take the lower of the two forms, unless that hole went over 4.2 Å away. Where it's over 0.1 eV the lower, those comparisons leave out the other methods' values that involve this charge, as a film's means always do. They leave out those values in every method where HSE06's hole didn't stay at the defect, and r²SCAN's lies over 0.2 eV above one that spread or went elsewhere. A formation energy has the Fermi level at the same method's conduction edge, counts O from ½O₂ at rest, and has Kumagai and Oba's correction for a charge's images. A level (q/q′) is the Fermi level at which those charges' lowest forms tie. Unless they say otherwise, levels are counted from the same method's conduction edge in the perfect cell, with its atoms at rest, so a positive one is in the band. The valence edge is that cell's highest filled level, and a level under it means that the holes would rather be in the band. Two charges' forms may lie at different places, and what is calculated from both then includes the energy of that move. A site that has no such form, as one that traps nothing, has no value. At 30 sites of ten such defects in three compositions, r²SCAN's search was repeated with up to twice the starts and other random shakes. Of their 55 forms, 51 kept their energy within 0.05 eV. The other four differed by 0.3 to 0.5 eV (20 to 35% of r²SCAN's mean gap), two each way, so a search can miss a lower form. In cells four times as large, relaxed again in r²SCAN at the lower cutoff and with no new search, 55 formation energies moved by 0.13 eV, and 39 levels by 0.12 (root mean squares; both about 9% of that gap). Those of charged added O, of two holes and of two trapped electrons moved by up to 0.5. At the same structures, 16 r²SCAN levels differed in VASP by 0.04 eV, and 47 formation energies by 0.08 (root mean squares; 3 and 6% of that gap). From each method's conduction edge, 27 two-electron levels of added O, and of N, F or Cl in an O's place, lay on average 0.60 eV higher in r²SCAN than in the RPA with G₀W₀'s edge, and 0.42 higher in HSE06 (20 and 14% of G₀W₀'s gap). DD-PBE0's and HISS's differed from the RPA's by 2 and 4% of it (root mean squares). No energy or level of this defect in an amorphous film was compared with a measurement, so those and their trends with composition are unchecked. We found no sound measured energy of a peroxide of In, Ga or Zn. In crystals, the enthalpies of making Li₂O₂, SrO₂ and BaO₂ from their metals' oxides and O₂ were compared with measured ones, at 298 K and with r²SCAN's harmonic modes. HSE06's were too high by 0.29 eV for each added O (a root mean square; 49% of their size), which misses our bar of 0.2 eV, DD-PBE0's by 49%, HISS's by 41% and r²SCAN's by 27%. HSE06's changes between metals were off by 17% of the measured changes, within our bar of 50%. HSE06's gap of amorphous InGaZnO₄ is 21% under measured ones, and DD-PBE0's and HISS's are 8 to 9% over."], "members": [{"member": "cell 1, site 120", "note": "Its charges' forms lie 6.6 Å apart. A form of it settled lower while its hops were searched. One of its forms is shallow in r²SCAN.", "r²SCAN": 0.47}, {"member": "cell 1, site 154", "note": "Its charges' forms lie 2.5 Å apart.", "r²SCAN": 0.53}, {"member": "cell 2, site 145", "note": "Its charges' forms lie 2.8 Å apart. A form of it settled lower while its hops were searched.", "r²SCAN": 0.53}, {"member": "cell 2, site 148", "note": "Its charges' forms lie 5.7 Å apart.", "r²SCAN": 0.33}, {"member": "cell 3, site 135", "note": "Its defect led to a lower form of the cell. Its charges' forms lie 6.7 Å apart. A form of it settled lower while its hops were searched."}, {"member": "cell 3, site 82", "note": "Its charges' forms lie 6.8 Å apart. A form of it settled lower while its hops were searched.", "r²SCAN": 0.5}, {"member": "cell 4, site 139", "note": "Its charges' forms lie 5.8 Å apart.", "r²SCAN": 0.62}, {"member": "cell 4, site 73", "r²SCAN": 0.5}, {"member": "cell 5, site 82", "note": "A form of it settled lower while its hops were searched.", "r²SCAN": 0.76}, {"member": "cell 5, site 86", "r²SCAN": 0.63}, {"member": "cell 6, site 148", "note": "Its charges' forms lie 3.4 Å apart.", "r²SCAN": 0.44}, {"member": "cell 6, site 90", "note": "Its charges' forms lie 3.2 Å apart.", "r²SCAN": 0.5}, {"member": "cell 7, site 103", "note": "Its charges' forms lie 2.8 Å apart.", "r²SCAN": 0.49}, {"member": "cell 7, site 147", "note": "Its charges' forms lie 7.3 Å apart.", "r²SCAN": 0.43}]}, {"quantity": "the level (0/−1) over the valence edge, in eV", "methods_and_checks": ["Plane-wave PAW DFT in our DFT code, in periodic amorphous cells of about 72 metal atoms that a learned potential quenched and r²SCAN relaxed. r²SCAN found the structures, and the hybrids are single points there. DD-PBE0 has 1/ε∞ of exact exchange, and HISS is a double range-separated hybrid. Each site is an O that was chosen at random, apart from its cell's others. \"HSE06, relaxed\" is no single point, but has each structure converged again in HSE06. At each charge DFT relaxed starting structures about the site. Where a first round of those gave a form of the wanted sort, with an even number of electrons, a learned potential proposed more. The lowest form of that sort was taken, which needn't be the lowest in the cell. Where hops were searched, it then settled, step by step, into any lower minimum that it reaches with its charge kept, either over less than 0.2 eV or, if that minimum is no hop away, by a way no higher than its lowest hop. The film wasn't annealed about it. At −2 the added O is an oxide ion like the rest, and is taken to be the one that is left over when all O are matched to the perfect film's sites by the least movement. At 0 two O are bonded, as a peroxide. The first starts lay within about 3.5 Å of the chosen O, and were followed wherever they relaxed to. The charge −1, which has one hole within 4.2 Å of the added O, was searched from their forms. A single hole counts as trapped if two atoms have at least 0.45 of its spin in r²SCAN, by Hirshfeld's moments. r²SCAN tends to spread a hole, and to distort the film too little about it. It may find none where a hybrid would, and the hybrids' single points may bind one too weakly. That, or a missed form, would make the correlation energy U too low. So a hole was also relaxed in HSE06 directly, with the metals pushed back from one O near the defect, and the spin set there. It began from r²SCAN's lowest minimum, or from the form with no hole, and r²SCAN's starts may include its result. In \"HSE06, relaxed\", levels and comparisons between sites take the lower of the two forms, unless that hole went over 4.2 Å away. Where it's over 0.1 eV the lower, those comparisons leave out the other methods' values that involve this charge, as a film's means always do. They leave out those values in every method where HSE06's hole didn't stay at the defect, and r²SCAN's lies over 0.2 eV above one that spread or went elsewhere. A formation energy has the Fermi level at the same method's conduction edge, counts O from ½O₂ at rest, and has Kumagai and Oba's correction for a charge's images. A level (q/q′) is the Fermi level at which those charges' lowest forms tie. Unless they say otherwise, levels are counted from the same method's conduction edge in the perfect cell, with its atoms at rest, so a positive one is in the band. The valence edge is that cell's highest filled level, and a level under it means that the holes would rather be in the band. Two charges' forms may lie at different places, and what is calculated from both then includes the energy of that move. A site that has no such form, as one that traps nothing, has no value. At 30 sites of ten such defects in three compositions, r²SCAN's search was repeated with up to twice the starts and other random shakes. Of their 55 forms, 51 kept their energy within 0.05 eV. The other four differed by 0.3 to 0.5 eV (20 to 35% of r²SCAN's mean gap), two each way, so a search can miss a lower form. In cells four times as large, relaxed again in r²SCAN at the lower cutoff and with no new search, 55 formation energies moved by 0.13 eV, and 39 levels by 0.12 (root mean squares; both about 9% of that gap). Those of charged added O, of two holes and of two trapped electrons moved by up to 0.5. At the same structures, 16 r²SCAN levels differed in VASP by 0.04 eV, and 47 formation energies by 0.08 (root mean squares; 3 and 6% of that gap). From each method's conduction edge, 27 two-electron levels of added O, and of N, F or Cl in an O's place, lay on average 0.60 eV higher in r²SCAN than in the RPA with G₀W₀'s edge, and 0.42 higher in HSE06 (20 and 14% of G₀W₀'s gap). DD-PBE0's and HISS's differed from the RPA's by 2 and 4% of it (root mean squares). No energy or level of this defect in an amorphous film was compared with a measurement, so those and their trends with composition are unchecked. We found no sound measured energy of a peroxide of In, Ga or Zn. In crystals, the enthalpies of making Li₂O₂, SrO₂ and BaO₂ from their metals' oxides and O₂ were compared with measured ones, at 298 K and with r²SCAN's harmonic modes. HSE06's were too high by 0.29 eV for each added O (a root mean square; 49% of their size), which misses our bar of 0.2 eV, DD-PBE0's by 49%, HISS's by 41% and r²SCAN's by 27%. HSE06's changes between metals were off by 17% of the measured changes, within our bar of 50%. HSE06's gap of amorphous InGaZnO₄ is 21% under measured ones, and DD-PBE0's and HISS's are 8 to 9% over."], "members": [{"member": "cell 1, site 120", "note": "Its charges' forms lie 6.6 Å apart.", "r²SCAN": 0.32}, {"member": "cell 1, site 154", "note": "Its charges' forms lie 2.5 Å apart.", "r²SCAN": 0.84}, {"member": "cell 2, site 145", "note": "Its charges' forms lie 2.5 Å apart."}, {"member": "cell 2, site 148", "note": "Its charges' forms lie 6.6 Å apart."}, {"member": "cell 3, site 135", "note": "Its defect led to a lower form of the cell. Its charges' forms lie 7.0 Å apart.", "r²SCAN": 0.68}, {"member": "cell 3, site 82", "note": "Its charges' forms lie 6.9 Å apart. A form of it settled lower while its hops were searched.", "r²SCAN": 0.52}, {"member": "cell 4, site 139", "note": "Its charges' forms lie 5.6 Å apart."}, {"member": "cell 4, site 73", "r²SCAN": 1.24}, {"member": "cell 5, site 82", "r²SCAN": 0.98}, {"member": "cell 5, site 86", "note": "Its charges' forms lie 2.1 Å apart.", "r²SCAN": 0.87}, {"member": "cell 6, site 148", "note": "Its charges' forms lie 3.6 Å apart.", "r²SCAN": 0.32}, {"member": "cell 6, site 90", "note": "Its charges' forms lie 2.9 Å apart."}, {"member": "cell 7, site 103", "note": "Its charges' forms lie 3.0 Å apart.", "r²SCAN": 0.3}, {"member": "cell 7, site 147", "note": "Its charges' forms lie 7.3 Å apart.", "r²SCAN": 0.41}]}, {"quantity": "the level (−1/−2) over the valence edge, in eV", "methods_and_checks": ["Plane-wave PAW DFT in our DFT code, in periodic amorphous cells of about 72 metal atoms that a learned potential quenched and r²SCAN relaxed. r²SCAN found the structures, and the hybrids are single points there. DD-PBE0 has 1/ε∞ of exact exchange, and HISS is a double range-separated hybrid. Each site is an O that was chosen at random, apart from its cell's others. \"HSE06, relaxed\" is no single point, but has each structure converged again in HSE06. At each charge DFT relaxed starting structures about the site. Where a first round of those gave a form of the wanted sort, with an even number of electrons, a learned potential proposed more. The lowest form of that sort was taken, which needn't be the lowest in the cell. Where hops were searched, it then settled, step by step, into any lower minimum that it reaches with its charge kept, either over less than 0.2 eV or, if that minimum is no hop away, by a way no higher than its lowest hop. The film wasn't annealed about it. At −2 the added O is an oxide ion like the rest, and is taken to be the one that is left over when all O are matched to the perfect film's sites by the least movement. At 0 two O are bonded, as a peroxide. The first starts lay within about 3.5 Å of the chosen O, and were followed wherever they relaxed to. The charge −1, which has one hole within 4.2 Å of the added O, was searched from their forms. A single hole counts as trapped if two atoms have at least 0.45 of its spin in r²SCAN, by Hirshfeld's moments. r²SCAN tends to spread a hole, and to distort the film too little about it. It may find none where a hybrid would, and the hybrids' single points may bind one too weakly. That, or a missed form, would make the correlation energy U too low. So a hole was also relaxed in HSE06 directly, with the metals pushed back from one O near the defect, and the spin set there. It began from r²SCAN's lowest minimum, or from the form with no hole, and r²SCAN's starts may include its result. In \"HSE06, relaxed\", levels and comparisons between sites take the lower of the two forms, unless that hole went over 4.2 Å away. Where it's over 0.1 eV the lower, those comparisons leave out the other methods' values that involve this charge, as a film's means always do. They leave out those values in every method where HSE06's hole didn't stay at the defect, and r²SCAN's lies over 0.2 eV above one that spread or went elsewhere. A formation energy has the Fermi level at the same method's conduction edge, counts O from ½O₂ at rest, and has Kumagai and Oba's correction for a charge's images. A level (q/q′) is the Fermi level at which those charges' lowest forms tie. Unless they say otherwise, levels are counted from the same method's conduction edge in the perfect cell, with its atoms at rest, so a positive one is in the band. The valence edge is that cell's highest filled level, and a level under it means that the holes would rather be in the band. Two charges' forms may lie at different places, and what is calculated from both then includes the energy of that move. A site that has no such form, as one that traps nothing, has no value. At 30 sites of ten such defects in three compositions, r²SCAN's search was repeated with up to twice the starts and other random shakes. Of their 55 forms, 51 kept their energy within 0.05 eV. The other four differed by 0.3 to 0.5 eV (20 to 35% of r²SCAN's mean gap), two each way, so a search can miss a lower form. In cells four times as large, relaxed again in r²SCAN at the lower cutoff and with no new search, 55 formation energies moved by 0.13 eV, and 39 levels by 0.12 (root mean squares; both about 9% of that gap). Those of charged added O, of two holes and of two trapped electrons moved by up to 0.5. At the same structures, 16 r²SCAN levels differed in VASP by 0.04 eV, and 47 formation energies by 0.08 (root mean squares; 3 and 6% of that gap). From each method's conduction edge, 27 two-electron levels of added O, and of N, F or Cl in an O's place, lay on average 0.60 eV higher in r²SCAN than in the RPA with G₀W₀'s edge, and 0.42 higher in HSE06 (20 and 14% of G₀W₀'s gap). DD-PBE0's and HISS's differed from the RPA's by 2 and 4% of it (root mean squares). No energy or level of this defect in an amorphous film was compared with a measurement, so those and their trends with composition are unchecked. We found no sound measured energy of a peroxide of In, Ga or Zn. In crystals, the enthalpies of making Li₂O₂, SrO₂ and BaO₂ from their metals' oxides and O₂ were compared with measured ones, at 298 K and with r²SCAN's harmonic modes. HSE06's were too high by 0.29 eV for each added O (a root mean square; 49% of their size), which misses our bar of 0.2 eV, DD-PBE0's by 49%, HISS's by 41% and r²SCAN's by 27%. HSE06's changes between metals were off by 17% of the measured changes, within our bar of 50%. HSE06's gap of amorphous InGaZnO₄ is 21% under measured ones, and DD-PBE0's and HISS's are 8 to 9% over."], "members": [{"member": "cell 1, site 120", "note": "A form of it settled lower while its hops were searched. One of its forms is shallow in r²SCAN.", "r²SCAN": 0.62}, {"member": "cell 1, site 154", "r²SCAN": 0.23}, {"member": "cell 2, site 145", "note": "A form of it settled lower while its hops were searched."}, {"member": "cell 2, site 148", "note": "Its charges' forms lie 3.5 Å apart."}, {"member": "cell 3, site 135", "note": "Its defect led to a lower form of the cell. A form of it settled lower while its hops were searched.", "r²SCAN": -0.06}, {"member": "cell 3, site 82", "r²SCAN": 0.49}, {"member": "cell 4, site 139"}, {"member": "cell 4, site 73"}, {"member": "cell 5, site 82", "note": "A form of it settled lower while its hops were searched.", "r²SCAN": 0.53}, {"member": "cell 5, site 86"}, {"member": "cell 6, site 148"}, {"member": "cell 6, site 90"}, {"member": "cell 7, site 103", "r²SCAN": 0.68}, {"member": "cell 7, site 147", "r²SCAN": 0.45}]}, {"quantity": "the correlation energy U, which is the second electron's level less the first's, in eV"}, {"quantity": "the formation energy at charge 0, in eV", "methods_and_checks": ["Plane-wave PAW DFT in our DFT code, in periodic amorphous cells of about 72 metal atoms that a learned potential quenched and r²SCAN relaxed. r²SCAN found the structures, and the hybrids are single points there. DD-PBE0 has 1/ε∞ of exact exchange, and HISS is a double range-separated hybrid. Each site is an O that was chosen at random, apart from its cell's others. \"HSE06, relaxed\" is no single point, but has each structure converged again in HSE06. At each charge DFT relaxed starting structures about the site. Where a first round of those gave a form of the wanted sort, with an even number of electrons, a learned potential proposed more. The lowest form of that sort was taken, which needn't be the lowest in the cell. Where hops were searched, it then settled, step by step, into any lower minimum that it reaches with its charge kept, either over less than 0.2 eV or, if that minimum is no hop away, by a way no higher than its lowest hop. The film wasn't annealed about it. At −2 the added O is an oxide ion like the rest, and is taken to be the one that is left over when all O are matched to the perfect film's sites by the least movement. At 0 two O are bonded, as a peroxide. The first starts lay within about 3.5 Å of the chosen O, and were followed wherever they relaxed to. The charge −1, which has one hole within 4.2 Å of the added O, was searched from their forms. A single hole counts as trapped if two atoms have at least 0.45 of its spin in r²SCAN, by Hirshfeld's moments. r²SCAN tends to spread a hole, and to distort the film too little about it. It may find none where a hybrid would, and the hybrids' single points may bind one too weakly. That, or a missed form, would make the correlation energy U too low. So a hole was also relaxed in HSE06 directly, with the metals pushed back from one O near the defect, and the spin set there. It began from r²SCAN's lowest minimum, or from the form with no hole, and r²SCAN's starts may include its result. In \"HSE06, relaxed\", levels and comparisons between sites take the lower of the two forms, unless that hole went over 4.2 Å away. Where it's over 0.1 eV the lower, those comparisons leave out the other methods' values that involve this charge, as a film's means always do. They leave out those values in every method where HSE06's hole didn't stay at the defect, and r²SCAN's lies over 0.2 eV above one that spread or went elsewhere. A formation energy has the Fermi level at the same method's conduction edge, counts O from ½O₂ at rest, and has Kumagai and Oba's correction for a charge's images. A level (q/q′) is the Fermi level at which those charges' lowest forms tie. Unless they say otherwise, levels are counted from the same method's conduction edge in the perfect cell, with its atoms at rest, so a positive one is in the band. The valence edge is that cell's highest filled level, and a level under it means that the holes would rather be in the band. Two charges' forms may lie at different places, and what is calculated from both then includes the energy of that move. A site that has no such form, as one that traps nothing, has no value. At 30 sites of ten such defects in three compositions, r²SCAN's search was repeated with up to twice the starts and other random shakes. Of their 55 forms, 51 kept their energy within 0.05 eV. The other four differed by 0.3 to 0.5 eV (20 to 35% of r²SCAN's mean gap), two each way, so a search can miss a lower form. In cells four times as large, relaxed again in r²SCAN at the lower cutoff and with no new search, 55 formation energies moved by 0.13 eV, and 39 levels by 0.12 (root mean squares; both about 9% of that gap). Those of charged added O, of two holes and of two trapped electrons moved by up to 0.5. At the same structures, 16 r²SCAN levels differed in VASP by 0.04 eV, and 47 formation energies by 0.08 (root mean squares; 3 and 6% of that gap). From each method's conduction edge, 27 two-electron levels of added O, and of N, F or Cl in an O's place, lay on average 0.60 eV higher in r²SCAN than in the RPA with G₀W₀'s edge, and 0.42 higher in HSE06 (20 and 14% of G₀W₀'s gap). DD-PBE0's and HISS's differed from the RPA's by 2 and 4% of it (root mean squares). No energy or level of this defect in an amorphous film was compared with a measurement, so those and their trends with composition are unchecked. We found no sound measured energy of a peroxide of In, Ga or Zn. In crystals, the enthalpies of making Li₂O₂, SrO₂ and BaO₂ from their metals' oxides and O₂ were compared with measured ones, at 298 K and with r²SCAN's harmonic modes. HSE06's were too high by 0.29 eV for each added O (a root mean square; 49% of their size), which misses our bar of 0.2 eV, DD-PBE0's by 49%, HISS's by 41% and r²SCAN's by 27%. HSE06's changes between metals were off by 17% of the measured changes, within our bar of 50%. HSE06's gap of amorphous InGaZnO₄ is 21% under measured ones, and DD-PBE0's and HISS's are 8 to 9% over."], "members": [{"member": "cell 1, site 120", "r²SCAN": 0.78}, {"member": "cell 1, site 154", "r²SCAN": 0.71}, {"member": "cell 2, site 145", "r²SCAN": 0.53}, {"member": "cell 2, site 148", "r²SCAN": 0.91}, {"member": "cell 3, site 135", "note": "Its defect led to a lower form of the cell.", "r²SCAN": 0.9}, {"member": "cell 3, site 82", "note": "A form of it settled lower while its hops were searched.", "r²SCAN": 0.94}, {"member": "cell 4, site 139", "r²SCAN": 0.71}, {"member": "cell 4, site 73", "r²SCAN": 0.59}, {"member": "cell 5, site 82", "r²SCAN": 0.53}, {"member": "cell 5, site 86"}, {"member": "cell 6, site 148", "r²SCAN": 1.19}, {"member": "cell 6, site 90", "r²SCAN": 0.72}, {"member": "cell 7, site 103"}, {"member": "cell 7, site 147", "r²SCAN": 0.46}]}, {"quantity": "the formation energy at charge −1, in eV", "methods_and_checks": ["Plane-wave PAW DFT in our DFT code, in periodic amorphous cells of about 72 metal atoms that a learned potential quenched and r²SCAN relaxed. r²SCAN found the structures, and the hybrids are single points there. DD-PBE0 has 1/ε∞ of exact exchange, and HISS is a double range-separated hybrid. Each site is an O that was chosen at random, apart from its cell's others. \"HSE06, relaxed\" is no single point, but has each structure converged again in HSE06. At each charge DFT relaxed starting structures about the site. Where a first round of those gave a form of the wanted sort, with an even number of electrons, a learned potential proposed more. The lowest form of that sort was taken, which needn't be the lowest in the cell. Where hops were searched, it then settled, step by step, into any lower minimum that it reaches with its charge kept, either over less than 0.2 eV or, if that minimum is no hop away, by a way no higher than its lowest hop. The film wasn't annealed about it. At −2 the added O is an oxide ion like the rest, and is taken to be the one that is left over when all O are matched to the perfect film's sites by the least movement. At 0 two O are bonded, as a peroxide. The first starts lay within about 3.5 Å of the chosen O, and were followed wherever they relaxed to. The charge −1, which has one hole within 4.2 Å of the added O, was searched from their forms. A single hole counts as trapped if two atoms have at least 0.45 of its spin in r²SCAN, by Hirshfeld's moments. r²SCAN tends to spread a hole, and to distort the film too little about it. It may find none where a hybrid would, and the hybrids' single points may bind one too weakly. That, or a missed form, would make the correlation energy U too low. So a hole was also relaxed in HSE06 directly, with the metals pushed back from one O near the defect, and the spin set there. It began from r²SCAN's lowest minimum, or from the form with no hole, and r²SCAN's starts may include its result. In \"HSE06, relaxed\", levels and comparisons between sites take the lower of the two forms, unless that hole went over 4.2 Å away. Where it's over 0.1 eV the lower, those comparisons leave out the other methods' values that involve this charge, as a film's means always do. They leave out those values in every method where HSE06's hole didn't stay at the defect, and r²SCAN's lies over 0.2 eV above one that spread or went elsewhere. A formation energy has the Fermi level at the same method's conduction edge, counts O from ½O₂ at rest, and has Kumagai and Oba's correction for a charge's images. A level (q/q′) is the Fermi level at which those charges' lowest forms tie. Unless they say otherwise, levels are counted from the same method's conduction edge in the perfect cell, with its atoms at rest, so a positive one is in the band. The valence edge is that cell's highest filled level, and a level under it means that the holes would rather be in the band. Two charges' forms may lie at different places, and what is calculated from both then includes the energy of that move. A site that has no such form, as one that traps nothing, has no value. At 30 sites of ten such defects in three compositions, r²SCAN's search was repeated with up to twice the starts and other random shakes. Of their 55 forms, 51 kept their energy within 0.05 eV. The other four differed by 0.3 to 0.5 eV (20 to 35% of r²SCAN's mean gap), two each way, so a search can miss a lower form. In cells four times as large, relaxed again in r²SCAN at the lower cutoff and with no new search, 55 formation energies moved by 0.13 eV, and 39 levels by 0.12 (root mean squares; both about 9% of that gap). Those of charged added O, of two holes and of two trapped electrons moved by up to 0.5. At the same structures, 16 r²SCAN levels differed in VASP by 0.04 eV, and 47 formation energies by 0.08 (root mean squares; 3 and 6% of that gap). From each method's conduction edge, 27 two-electron levels of added O, and of N, F or Cl in an O's place, lay on average 0.60 eV higher in r²SCAN than in the RPA with G₀W₀'s edge, and 0.42 higher in HSE06 (20 and 14% of G₀W₀'s gap). DD-PBE0's and HISS's differed from the RPA's by 2 and 4% of it (root mean squares). No energy or level of this defect in an amorphous film was compared with a measurement, so those and their trends with composition are unchecked. We found no sound measured energy of a peroxide of In, Ga or Zn. In crystals, the enthalpies of making Li₂O₂, SrO₂ and BaO₂ from their metals' oxides and O₂ were compared with measured ones, at 298 K and with r²SCAN's harmonic modes. HSE06's were too high by 0.29 eV for each added O (a root mean square; 49% of their size), which misses our bar of 0.2 eV, DD-PBE0's by 49%, HISS's by 41% and r²SCAN's by 27%. HSE06's changes between metals were off by 17% of the measured changes, within our bar of 50%. HSE06's gap of amorphous InGaZnO₄ is 21% under measured ones, and DD-PBE0's and HISS's are 8 to 9% over."], "members": [{"member": "cell 1, site 120", "note": "Its own metals are In3Zn.", "r²SCAN": 0.11}, {"member": "cell 1, site 154", "note": "Its own metals are In2Zn2.", "r²SCAN": 0.57}, {"member": "cell 2, site 145", "note": "Its own metals are In2Ga."}, {"member": "cell 2, site 148", "note": "Its own metals are In2Zn."}, {"member": "cell 3, site 135", "note": "Its own metals are InZn. Its defect led to a lower form of the cell."}, {"member": "cell 3, site 82", "note": "Its own metals are In3Zn.", "r²SCAN": 0.32}, {"member": "cell 4, site 139", "note": "Its own metals are Ga2Zn.", "r²SCAN": 0.6}, {"member": "cell 4, site 73", "note": "Its own metals are In2.", "r²SCAN": 0.76}, {"member": "cell 5, site 82", "note": "Its own metals are InGaZn."}, {"member": "cell 5, site 86", "note": "Its own metals are InGaZn.", "r²SCAN": 0.04}, {"member": "cell 6, site 148", "note": "Its own metals are InZn3.", "r²SCAN": 0.4}, {"member": "cell 6, site 90", "note": "Its own metals are InGaZn2."}, {"member": "cell 7, site 103", "note": "Its own metals are InZn2.", "r²SCAN": 0.1}, {"member": "cell 7, site 147", "note": "Its own metals are Zn3.", "r²SCAN": -0.3}]}, {"quantity": "the formation energy at charge −2, in eV", "methods_and_checks": ["Plane-wave PAW DFT in our DFT code, in periodic amorphous cells of about 72 metal atoms that a learned potential quenched and r²SCAN relaxed. r²SCAN found the structures, and the hybrids are single points there. DD-PBE0 has 1/ε∞ of exact exchange, and HISS is a double range-separated hybrid. Each site is an O that was chosen at random, apart from its cell's others. \"HSE06, relaxed\" is no single point, but has each structure converged again in HSE06. At each charge DFT relaxed starting structures about the site. Where a first round of those gave a form of the wanted sort, with an even number of electrons, a learned potential proposed more. The lowest form of that sort was taken, which needn't be the lowest in the cell. Where hops were searched, it then settled, step by step, into any lower minimum that it reaches with its charge kept, either over less than 0.2 eV or, if that minimum is no hop away, by a way no higher than its lowest hop. The film wasn't annealed about it. At −2 the added O is an oxide ion like the rest, and is taken to be the one that is left over when all O are matched to the perfect film's sites by the least movement. At 0 two O are bonded, as a peroxide. The first starts lay within about 3.5 Å of the chosen O, and were followed wherever they relaxed to. The charge −1, which has one hole within 4.2 Å of the added O, was searched from their forms. A single hole counts as trapped if two atoms have at least 0.45 of its spin in r²SCAN, by Hirshfeld's moments. r²SCAN tends to spread a hole, and to distort the film too little about it. It may find none where a hybrid would, and the hybrids' single points may bind one too weakly. That, or a missed form, would make the correlation energy U too low. So a hole was also relaxed in HSE06 directly, with the metals pushed back from one O near the defect, and the spin set there. It began from r²SCAN's lowest minimum, or from the form with no hole, and r²SCAN's starts may include its result. In \"HSE06, relaxed\", levels and comparisons between sites take the lower of the two forms, unless that hole went over 4.2 Å away. Where it's over 0.1 eV the lower, those comparisons leave out the other methods' values that involve this charge, as a film's means always do. They leave out those values in every method where HSE06's hole didn't stay at the defect, and r²SCAN's lies over 0.2 eV above one that spread or went elsewhere. A formation energy has the Fermi level at the same method's conduction edge, counts O from ½O₂ at rest, and has Kumagai and Oba's correction for a charge's images. A level (q/q′) is the Fermi level at which those charges' lowest forms tie. Unless they say otherwise, levels are counted from the same method's conduction edge in the perfect cell, with its atoms at rest, so a positive one is in the band. The valence edge is that cell's highest filled level, and a level under it means that the holes would rather be in the band. Two charges' forms may lie at different places, and what is calculated from both then includes the energy of that move. A site that has no such form, as one that traps nothing, has no value. At 30 sites of ten such defects in three compositions, r²SCAN's search was repeated with up to twice the starts and other random shakes. Of their 55 forms, 51 kept their energy within 0.05 eV. The other four differed by 0.3 to 0.5 eV (20 to 35% of r²SCAN's mean gap), two each way, so a search can miss a lower form. In cells four times as large, relaxed again in r²SCAN at the lower cutoff and with no new search, 55 formation energies moved by 0.13 eV, and 39 levels by 0.12 (root mean squares; both about 9% of that gap). Those of charged added O, of two holes and of two trapped electrons moved by up to 0.5. At the same structures, 16 r²SCAN levels differed in VASP by 0.04 eV, and 47 formation energies by 0.08 (root mean squares; 3 and 6% of that gap). From each method's conduction edge, 27 two-electron levels of added O, and of N, F or Cl in an O's place, lay on average 0.60 eV higher in r²SCAN than in the RPA with G₀W₀'s edge, and 0.42 higher in HSE06 (20 and 14% of G₀W₀'s gap). DD-PBE0's and HISS's differed from the RPA's by 2 and 4% of it (root mean squares). No energy or level of this defect in an amorphous film was compared with a measurement, so those and their trends with composition are unchecked. We found no sound measured energy of a peroxide of In, Ga or Zn. In crystals, the enthalpies of making Li₂O₂, SrO₂ and BaO₂ from their metals' oxides and O₂ were compared with measured ones, at 298 K and with r²SCAN's harmonic modes. HSE06's were too high by 0.29 eV for each added O (a root mean square; 49% of their size), which misses our bar of 0.2 eV, DD-PBE0's by 49%, HISS's by 41% and r²SCAN's by 27%. HSE06's changes between metals were off by 17% of the measured changes, within our bar of 50%. HSE06's gap of amorphous InGaZnO₄ is 21% under measured ones, and DD-PBE0's and HISS's are 8 to 9% over."], "members": [{"member": "cell 1, site 120", "note": "Its own metals are In3Zn. A form of it settled lower while its hops were searched. One of its forms is shallow in r²SCAN."}, {"member": "cell 1, site 154", "note": "Its own metals are In2Zn2.", "r²SCAN": -0.18}, {"member": "cell 2, site 145", "note": "Its own metals are In2Ga. A form of it settled lower while its hops were searched.", "r²SCAN": -0.58}, {"member": "cell 2, site 148", "note": "Its own metals are In2Ga.", "r²SCAN": -0.58}, {"member": "cell 3, site 135", "note": "Its own metals are InGaZn. Its defect led to a lower form of the cell. A form of it settled lower while its hops were searched.", "r²SCAN": -0.88}, {"member": "cell 3, site 82", "note": "Its own metals are In3Zn.", "r²SCAN": -0.34}, {"member": "cell 4, site 139", "note": "Its own metals are Ga2Zn.", "r²SCAN": -0.19}, {"member": "cell 4, site 73", "note": "Its own metals are In2Ga."}, {"member": "cell 5, site 82", "note": "Its own metals are InGaZn. A form of it settled lower while its hops were searched.", "r²SCAN": -0.39}, {"member": "cell 5, site 86", "note": "Its own metals are InGaZn.", "r²SCAN": -0.8}, {"member": "cell 6, site 148", "note": "Its own metals are InZn3.", "r²SCAN": -0.14}, {"member": "cell 6, site 90", "note": "Its own metals are InGaZn2.", "r²SCAN": -0.49}, {"member": "cell 7, site 103", "note": "Its own metals are In2Zn2.", "r²SCAN": -0.4}, {"member": "cell 7, site 147", "note": "Its own metals are Zn3.", "r²SCAN": -1.02}]}]}